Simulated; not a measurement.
{"title": "Hydrogen abstraction by a radical, on α-cristobalite SiO₂(101) with 4.9 single silanols per nm²: first SiMe₂(NMe₂)₂ binds at O–H and loses NMe₂ as HNMe₂; and in this step the radical OH takes a hydrogen from the grafted group's Me", "sort": "hydrogen abstraction by a radical", "process": "Steps of this sort occur in a plasma's half-cycle of atomic layer deposition. These molecules and this surface are one of many combinations that were calculated for comparison, and need not be a working process.", "equation": "O–SiMe₂(NMe₂)* + OH → O–SiMe(NMe₂)(CH₂)* + H₂O", "notation": "A star marks what is bound to the surface. The atoms before a grafted atom count the surface's hydrogens that its ligands have taken, and it may be bonded to more. Me is methyl and NMe₂ is dimethylamido.", "surface": "α-cristobalite SiO₂(101) with 4.9 single silanols per nm², carrying the product of O–H* + SiMe₂(NMe₂)₂ → O–SiMe₂(NMe₂)* + HNMe₂. Its Si atom is bonded to one O of the face's own", "molecules": ["SiMe₂(NMe₂)₂, bis(dimethylamino)dimethylsilane", "OH, hydroxyl radical"], "series": [{"series": "on α-cristobalite SiO₂(101) with 4.9 single silanols per nm²: first a precursor of Si binds at O–H and loses NMe₂ as HNMe₂; and in this step the radical OH takes a hydrogen from the grafted group's Me", "what_changes": "the rest of the precursor", "here": "SiMe₂(NMe₂)₂"}, {"series": "on α-cristobalite SiO₂(101) with 4.9 single silanols per nm²: first SiMe₂(NMe₂)₂ binds at O–H and loses NMe₂ as HNMe₂; and in this step the radical OH takes a hydrogen from the grafted group's L", "what_changes": "which ligand L reacts", "here": "Me"}, {"series": "on α-cristobalite SiO₂(101) with 4.9 single silanols per nm²: first SiMe₂(NMe₂)₂ binds at O–H and loses NMe₂ as HNMe₂; and in this step the radical R takes a hydrogen from the grafted group's Me", "what_changes": "the radical R", "here": "OH"}], "method": {"slab": "The slab was cut from the bulk crystal, with two sheets of tetrahedra. Its lowest layers are held at the bulk's places, and their cut bonds are capped with H. Its top was annealed with the learned potential PET-MAD-S 1.6, and r²SCAN+rVV10 then chose among several forms. The cell has r²SCAN+rVV10's own lattice constants. For this record DFT relaxed all but the 40 held atoms of the slab's 129 (Si₃₃C₄H₂₇NO₆₄), in a periodic cell of 12.86 by 12.86 Å at 99° (1.63 nm²) that is 27.5 Å high.", "dft": "Plane-wave PAW DFT in our DFT code, with a cutoff of 540 eV (around which the plane waves fade out), the Γ point alone, Gaussian smearing of 0.01 eV and a dipole correction. Each gas is one molecule in a box, at the same cutoff. Structures were converged on r²SCAN+rVV10's own forces, to 0.03 eV/Å unless a doubt says otherwise, by our optimiser, in which a learned potential only chooses the next point. Each energy is then a single point with a search for lower electronic states, magnetic ones included. The values in HSE06-D3(BJ), rev-vdW-DF2, RPBE and ωB97M-V are such single points on r²SCAN+rVV10's structures, and not those methods' own minima or saddles. RPBE has no dispersion term, so can put a state that dispersion binds, as it does a large adsorbed molecule, far too high.", "search": "The radical was set down by rule at the 2 most open sites, and the path was sought in DFT from there, with no wider search. Another path, or another reaction altogether, may exist.", "clusters": "A value “on a cluster” is the slab's in ωB97M-V, plus the named method's less ωB97M-V's on CH7OSi, which is cut from each structure around the reacting atoms, with H on its 3 cut bonds. A gas is its own cluster. Those runs are our DFT code's, all-electron and scalar-relativistic, with the functionals in x2c-TZVPPall with added diffuse functions, and with no counterpoise correction. CCSD(T) is on restricted Hartree–Fock orbitals, with a frozen core and frozen natural orbitals, in x2c-TZVPPall, and MP2 adds the step to x2c-QZVPPall with diffuse functions, without extrapolating. Whatever the cluster leaves out, such as most of a molecule's binding by dispersion, stays the hybrid's. As a test of the cut, the change from r²SCAN+rVV10 to ωB97M-V in the reaction energy differs by 0.00 eV between cluster and slab, or 0% of that value.", "zero_point_terms": "They are harmonic, from the vibrations of 7 atoms at and around the reacting bonds, with all the others held. Each is for r²SCAN+rVV10's own states, and needn't suit a method whose value is between others.", "warnings": "The optimiser's points go through the program's interface for dynamics, which can warn of a trajectory's energy whenever the search jumps to an unrelated structure. A real change of electronic state at a given structure shows against its single point, and is then listed as a doubt."}, "known_errors": ["This sort of step hasn't been checked against measurements. Where 17 of our saddles' energies from the gas were set against experiments, mostly for small molecules on silicon and metals, r²SCAN+rVV10 was off by 0.38 eV on average (70% of their mean size), and too low in 16. On the same structures the error was 0.30 eV (55%) in rev-vdW-DF2, 0.28 eV (51%) in RPBE.", "On our structures, mostly of non-metals, VASP's single points repeated 133 of r²SCAN+rVV10's barriers to 0.008 eV on average (1% of their mean size), and 159 reaction energies to 0.012 eV (1%). A finer k-mesh moved such values by under 0.01 eV on average (under 1%), and by 0.17 eV at most.", "Energies are electronic ones, extrapolated to no smearing, with no zero-point, thermal or entropy terms and no spin–orbit coupling. They hold for this slab and coverage, and the slab's size wasn't varied for this case."], "reacting_bonds": {"site_and_mechanism": "from a CH₃ bonded to one Si", "bonds_to_form": ["O130–H114"], "bonds_to_break": ["C113–H114"]}, "outcome": "No barrier was found along this path. DFT followed it downhill to the reacted state. It starts 0.08 eV below the reactants apart, with the gas's nearest atom 2.4 Å from one of the surface's. The path's largest rise is from the path's end to the products apart.", "values": [{"quantity": "barrier from the path's start to its end", "definition": "No saddle was found, in r²SCAN+rVV10. The other methods didn't test that.", "eV": {"r²SCAN+rVV10": 0.0}}, {"quantity": "largest rise", "definition": "Each method's own largest rise from one state to a later one, between the reactants and the products, among the states that it calculated. In r²SCAN+rVV10 it's from the path's end to the products apart.", "eV": {"r²SCAN+rVV10": 0.17, "CCSD(T) on a cluster": 0.13, "HSE06-D3(BJ)": 0.14, "rev-vdW-DF2": 0.15, "RPBE": 0.0, "ωB97M-V": 0.14}, "agreement": "The slab's 4 methods with dispersion span 0.03 eV, or 18% of r²SCAN+rVV10's value.", "zero_point_term_to_add_eV": {"r²SCAN+rVV10": -0.05}}, {"quantity": "reaction energy", "definition": "The energy of the products apart less that of the reactants apart. It's negative where the step releases energy. The surface after was relaxed from this path's end, and may not be in its lowest form.", "eV": {"r²SCAN+rVV10": -0.75, "CCSD(T) on a cluster": -0.72, "HSE06-D3(BJ)": -0.7, "rev-vdW-DF2": -0.82, "RPBE": -0.77, "ωB97M-V": -0.67}, "agreement": "The slab's 4 methods with dispersion agree on the sign, and span 0.15 eV, or 20% of r²SCAN+rVV10's value. RPBE, without dispersion, has the same sign as r²SCAN+rVV10.", "zero_point_term_to_add_eV": {"r²SCAN+rVV10": -0.01}}, {"quantity": "reaction energy before anything leaves", "definition": "The energy of the path's end less that of the reactants apart.", "eV": {"r²SCAN+rVV10": -0.92, "CCSD(T) on a cluster": -0.85, "HSE06-D3(BJ)": -0.84, "rev-vdW-DF2": -0.96, "RPBE": -0.76, "ωB97M-V": -0.81}, "agreement": "The slab's 4 methods with dispersion agree on the sign, and span 0.15 eV, or 16% of r²SCAN+rVV10's value. RPBE, without dispersion, has the same sign as r²SCAN+rVV10.", "zero_point_term_to_add_eV": {"r²SCAN+rVV10": 0.03}}, {"quantity": "desorption energy of what leaves", "definition": "The energy of the products apart less that of the path's end. It includes the surface's relaxation afterwards, and no barrier to it was searched for.", "eV": {"r²SCAN+rVV10": 0.17, "CCSD(T) on a cluster": 0.13, "HSE06-D3(BJ)": 0.14, "rev-vdW-DF2": 0.15, "RPBE": 0.0, "ωB97M-V": 0.14}, "agreement": "The slab's 4 methods with dispersion agree on the sign, and span 0.03 eV, or 18% of r²SCAN+rVV10's value.", "zero_point_term_to_add_eV": {"r²SCAN+rVV10": -0.05}}], "notes": ["A separate search over sites and conformers found no product of this equation alone that lies more than 0.05 eV below this path's."], "states": {"about": "All of these are r²SCAN+rVV10's, unless a key names another method. An atom's number is its place in the cell, and a bonded neighbour is any atom within about 1.3 times the sum of the covalent radii, which at a saddle can be a mere contact. Energies count from the surface before the step, with any arriving gas far away. Stiff vibrations are the harmonic ones above 1300 cm⁻¹, of the atoms around the reacting bonds alone. Atoms' moments are Hirshfeld's. A slab's gap and edges are those of the whole thin slab at its k-points, surface states and underside included, so they aren't the material's own. Where a molecule has no bound empty level, its LUMO is a state of its box. The dipole is the whole cell's, and is positive where its positive end is on top.", "in_order": [{"state": "the surface before the step", "is": "a minimum", "lengths_Å": {"C113–H114": 1.09}, "stiff_vibrations_per_cm": [1452, 1454, 3022, 3098, 3108], "bonded_neighbours_Å": {"C113": "H114 1.09, H116 1.09, H115 1.09, Si112 1.85", "H114": "C113 1.09"}, "bader_charges_e": {"C113": -0.79, "H114": 0.01}, "gap_eV": {"r²SCAN+rVV10": 5.12, "HSE06-D3(BJ)": 5.95}, "band_edges_from_the_vacuum_eV": {"r²SCAN+rVV10": {"highest_filled": -6.12, "lowest_empty": -1.0}, "HSE06-D3(BJ)": {"highest_filled": -6.81, "lowest_empty": -0.86}}, "dipole_e_Å": 0.48}, {"state": "the arriving gas", "is": "a molecule of HO", "stiff_vibrations_per_cm": [3717], "bonded_neighbours_Å": {"O130": "H131 0.97"}, "bader_charges_e": {"O130": -0.56}, "moments_muB": {"molecule": 1.0, "O130": 0.96}, "homo_lumo_gap_eV": {"r²SCAN+rVV10": 2.34, "HSE06-D3(BJ)": 4.1}}, {"state": "the path's start", "is": "no minimum, but the point from which DFT's free relaxation began, as a rule placed it", "energy_eV": -0.08, "lengths_Å": {"O130–H114": 2.43, "C113–H114": 1.1}}, {"state": "the path's end", "is": "a minimum", "energy_eV": -0.92, "lengths_Å": {"O130–H114": 0.97, "C113–H114": 2.25}, "stiff_vibrations_per_cm": [1398, 1637, 3103, 3192, 3688, 3867], "bonded_neighbours_Å": {"C113": "H116 1.09, H115 1.09, Si112 1.84", "H114": "O130 0.97", "O130": "H131 0.96, H114 0.97"}, "bader_charges_e": {"C113": -0.85, "H114": 0.56, "O130": -1.15}, "moments_muB": {"cell": 1.0, "C113": 0.7}, "gap_eV": {"r²SCAN+rVV10": 2.7, "HSE06-D3(BJ)": 3.65}, "dipole_e_Å": 0.34}, {"state": "the surface after the step", "is": "a minimum", "stiff_vibrations_per_cm": [1397, 3114, 3203], "bonded_neighbours_Å": {"C113": "H115 1.09, H116 1.09, Si112 1.83"}, "bader_charges_e": {"C113": -0.84}, "moments_muB": {"cell": 1.0, "C113": 0.73}, "gap_eV": {"r²SCAN+rVV10": 3.03, "HSE06-D3(BJ)": 3.88}, "band_edges_from_the_vacuum_eV": {"r²SCAN+rVV10": {"highest_filled": -6.07, "lowest_empty": -3.04}, "HSE06-D3(BJ)": {"highest_filled": -6.66, "lowest_empty": -2.78}}, "dipole_e_Å": 0.47}, {"state": "the leaving gas", "is": "a molecule of H₂O", "lengths_Å": {"O130–H114": 0.96}, "stiff_vibrations_per_cm": [1642, 3811, 3912], "bonded_neighbours_Å": {"H114": "O130 0.96", "O130": "H114 0.96, H131 0.96"}, "bader_charges_e": {"H114": 0.57, "O130": -1.13}, "homo_lumo_gap_eV": {"r²SCAN+rVV10": 7.22, "HSE06-D3(BJ)": 7.97}}]}, "structures": {"about": "Positions in Å of the reacting groups and the atoms that hold them, with the vacuum along +z. The slab is periodic in its plane, so two bonded atoms may be printed a cell apart. The minima and saddles are r²SCAN+rVV10's.", "the path's start": "Si112 4.29 11.95 15.73; C113 4.01 13.77 15.95; H114 3.68 14.01 16.97; H115 4.94 14.31 15.77; H116 3.26 14.17 15.26; O130 3.49 14.24 19.39; H131 4.30 14.75 19.58", "the path's end": "Si112 4.30 11.97 15.69; C113 3.99 13.79 15.76; H114 3.65 13.86 17.98; H115 4.81 14.49 15.91; H116 3.05 14.27 15.50; O130 3.53 13.61 18.91; H131 3.79 14.39 19.40"}, "run_times": ["search for the lowest product with the learned potential PET-MAD and D3(BJ), 2 runs (131 to 139 atoms): 241 to 748 s each on 16 vCPUs (Intel Xeon).", "first guesses at the step's saddles with the learned potential PET-MAD and D3(BJ) (139 atoms): 473 s on 16 vCPUs (AMD EPYC).", "relaxations with a learned potential, and not DFT (129 atoms): 60 s on one shared H100.", "checks of the proposed structures with the learned potential PET-MAD and D3(BJ) (139 atoms): 62 s on 8 vCPUs (AMD EPYC).", "r²SCAN+rVV10 relaxation in our DFT code, with the learned potential PET-MAD choosing the steps, 11 runs (112 to 129 atoms): 32 to 395 s each on 16 vCPUs (AMD EPYC, Intel Xeon).", "r²SCAN+rVV10 single point in our DFT code, with a search for lower electronic states, 13 runs (112 to 131 atoms): 43 to 391 s each on 16 vCPUs (AMD EPYC, Intel Xeon).", "r²SCAN+rVV10 relaxation of a molecule in our DFT code, with the learned potential PET-MAD choosing the steps, 3 runs (2 to 27 atoms): 18 to 38 s each on 8 vCPUs (AMD EPYC, AMD EPYC 9755).", "r²SCAN+rVV10 single point of a molecule in our DFT code, with a search for lower electronic states, 3 runs (2 to 27 atoms): 20 to 40 s each on 8 vCPUs (AMD EPYC, AMD EPYC 9755).", "r²SCAN+rVV10 search for saddles and their ends in our DFT code, with the learned potential PET-MAD choosing the steps (131 atoms): 10,939 s on 16 vCPUs (Intel Xeon).", "rev-vdW-DF2 single point of a molecule in our DFT code, with a search for lower electronic states, 2 runs (2 to 3 atoms): 18 to 20 s each on 8 vCPUs (AMD EPYC, AMD EPYC 9755).", "RPBE single point of a molecule in our DFT code, with a search for lower electronic states, 2 runs (2 to 3 atoms): 9 s each on 8 vCPUs (AMD EPYC, AMD EPYC 9755).", "HSE06-D3(BJ) single point of a molecule in our DFT code, with a search for lower electronic states, 2 runs (2 to 3 atoms): 10 to 11 s each on 8 vCPUs (AMD EPYC).", "ωB97M-V single point of a molecule in our DFT code, with a search for lower electronic states, 2 runs (2 to 3 atoms): 31 to 33 s each on 8 vCPUs (AMD EPYC).", "rev-vdW-DF2 single point in our DFT code, with a search for lower electronic states (129 atoms): 66 s on 16 vCPUs (AMD EPYC).", "RPBE single point in our DFT code, with a search for lower electronic states (129 atoms): 40 s on 16 vCPUs (AMD EPYC).", "HSE06-D3(BJ) single point in our DFT code, with a search for lower electronic states (129 atoms): 14 s on one H200.", "ωB97M-V single point in our DFT code, with a search for lower electronic states (129 atoms): 25 s on one H200.", "rev-vdW-DF2 single points on 2 structures in our DFT code, with a search for lower electronic states (131 atoms): 465 s on 16 vCPUs (Intel Xeon).", "RPBE single points on 2 structures in our DFT code, with a search for lower electronic states (131 atoms): 88 s on 16 vCPUs (AMD EPYC).", "HSE06-D3(BJ) single points on 2 structures in our DFT code, with a search for lower electronic states (131 atoms): 975 s on 16 vCPUs (AMD EPYC 9755).", "ωB97M-V single points on 2 structures in our DFT code, with a search for lower electronic states (131 atoms): 3,844 s on 16 vCPUs (Intel Xeon).", "r²SCAN+rVV10 force constants by finite differences in our DFT code, 3 runs (128 to 131 atoms): 383 to 2,150 s each on 16 vCPUs (AMD EPYC, Intel Xeon, Intel Xeon Platinum 8259CL).", "r²SCAN+rVV10 force constants by finite differences in our DFT code, 2 runs (2 to 3 atoms): 64 to 68 s each on 8 vCPUs (AMD EPYC, AMD EPYC 9755).", "single points of a molecule or a capped cluster in HSE06-D3(BJ), ωB97M-V, r²SCAN+rVV10, in a triple-zeta basis, in our DFT code, 5 runs (2 to 10 atoms): 4 to 10 s each on 8 vCPUs (AMD EPYC, AMD EPYC 9755, Intel Xeon).", "CCSD(T) of a molecule or a capped cluster in a triple-zeta basis, with MP2 in a quadruple-zeta one, in our DFT code, 5 runs (2 to 10 atoms): 6 to 58 s each on 8 vCPUs (AMD EPYC, AMD EPYC 9755, Intel Xeon)."]}